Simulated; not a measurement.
{"formula": "MnSb2O4", "space_group": "P4_2/mbc", "property": "Bader charges", "method": {"name": "r²SCAN+U (U = 1.7 eV on Mn), with Bader's analysis of the density", "program": "our DFT code", "known_error": "In our tests on over 100 crystals, our DFT code's and VASP's mean charges of an element differed by 0.01 e in the median, and by about 0.3 e at most, in perchlorates, where our DFT code's match a calculation with all the electrons."}, "notes": ["A Bader charge is not an oxidation state: in a salt it's usually smaller, and in an alloy it also counts how the atoms share the space.", "Our own script averages the atoms' charges, and gives any maximum of the density on a bond between two like atoms of a non-metal or metalloid to those atoms.", "The values leave out spin–orbit coupling.", "The remaining notes are on the crystal's structure and ground state.", "In our tests on oxides of divalent Mn or Ni, the gap in r²SCAN with a U was mostly too narrow, by up to 1.8 eV.", "r²SCAN+U can choose the wrong magnetic order, or give one to a crystal that really has none."], "values": {"mean_charges_e": {"Mn": 1.55, "Sb": 1.89, "O": -1.33}, "mean_basin_volumes_Å3": {"Mn": 9.6, "Sb": 23.9, "O": 14.5}}, "structure": {"cell": {"a": 8.763, "c": 6.007}, "sites": [["Mn", "4d", 0, 0.5, 0.25], ["Sb", "8h", 0.1676, 0.18, 0], ["O", "8g", 0.18, 0.68, 0.25], ["O", "8h", 0.1438, 0.3999, 0]], "relaxed_in": "r²SCAN+U (U = 1.7 eV on Mn)", "starting_structure": "a calculated one from the Materials Project"}, "ground_state": {"method": "r²SCAN+U", "program": "our DFT code", "energy_above_hull_meV_per_atom": 0, "magnetic_order": "antiferromagnetic"}, "run_times": {"this_property": ["Our DFT code, r²SCAN+U single point with Bader charges (28 atoms, 90 k-points, spin-polarised): 62 s on 16 vCPUs (AMD EPYC)."]}}